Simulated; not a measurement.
{"formula": "Mg2PdSn", "space_group": "Pmmn", "property": "band gap", "method": {"name": "HSE06, without phonons or spin–orbit coupling", "program": "dft", "known_error": "In our tests HSE06 closed several narrow gaps, of up to 0.3 eV, and an optical one of 0.75 eV. A zero can also be false where the real crystal has a lower symmetry."}, "structure": {"origin_choice": 2, "cell": {"a": 4.757, "b": 6.025, "c": 5.209}, "sites": [["Mg", "4e", 0.25, 0.5012, 0.1707], ["Pd", "2a", 0.25, 0.25, 0.6817], ["Sn", "2b", 0.25, 0.75, 0.6532]], "relaxed_in": "r²SCAN", "starting_structure": "a calculated one from the Alexandria database"}, "values": {"band_gap_eV": 0.0, "band_gap_with_spin_orbit_eV": null}, "ground_state": {"method": "r²SCAN", "program": "dft", "energy_above_hull_meV_per_atom": 73, "band_gap_eV": 0.0, "band_gap_with_spin_orbit_eV": 0.0, "magnetic_order": "none"}, "notes_on_the_results": {"notes": ["HSE06 with spin–orbit coupling wasn't run, since so plain a metal would have no gap with it either."]}, "run_times": {"this_property": ["HSE06 single point with band energies (8 atoms, 108 k-points, bands at 9 k-points): 29 s on 16 vCPUs (Intel Xeon)."]}}